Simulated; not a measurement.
{"formula": "Y6GaTe3S2", "space_group": "C2/m", "property": "plasma frequency and Fermi velocity", "method": {"name": "r²SCAN+rVV10", "program": "The DFT code and BoltzTraP2 26.3.1", "known_error": "In our tests on 28 metals, its plasma frequencies missed the measured ones by 13% in the median and were mostly too high, most of all in the magnets Fe and FeSn, at 1.7 and 2.6 times the measured."}, "notes": ["BoltzTraP2 interpolated the bands from 205 irreducible k-points. The sums over the Fermi surface are at 300 K, without spin–orbit coupling. The plasma frequency is Drude's, unscreened. All electrons are taken to have one mean free path λ, which isn't calculated. Correlations that make electrons heavier are left out."], "values": {"plasma_frequency_eV": 3.52, "rms_fermi_velocity_1e5_m_per_s": 5.57, "resistivity_times_mean_free_path_1e-16_ohm_m2": 22.8, "lowest_plasma_frequency_eV": 2.36, "highest_plasma_frequency_eV": 4.06, "resistivity_times_mean_free_path_along_best_axis_1e-16_ohm_m2": 16.9, "resistivity_times_mean_free_path_along_worst_axis_1e-16_ohm_m2": 50.1}, "structure": {"cell": {"a": 7.138, "b": 12.339, "c": 7.398, "beta": 108.67}, "sites": [["Y", "4i", 0.2613, 0, 0.7857], ["Y", "8j", 0.2379, 0.1666, 0.2151], ["Ga", "2a", 0, 0, 0], ["Te", "2d", 0, 0.5, 0.5], ["Te", "4h", 0, 0.1669, 0.5], ["S", "4g", 0, 0.3337, 0]], "relaxed_in": "r²SCAN+rVV10", "starting_structure": "a calculated one from the Alexandria database"}, "ground_state": {"method": "r²SCAN+rVV10", "program": "dft", "energy_above_hull_meV_per_atom": 13, "magnetic_order": "none"}, "notes_on_the_results": {"notes": ["The plasma frequency is 4.06 eV along b, 3.89 along a and 2.36 normal to the ab plane, with a root mean square of 3.52. On their own k-mesh, these sums have 0.39 states per eV and atom at the Fermi level.", "The resistivity times λ is 16.9 × 10⁻¹⁶ Ω m² along b, 19.0 along a and 50.1 normal to the ab plane, with a harmonic mean of 22.8."]}, "run_times": {"this_property": ["r²SCAN+rVV10 single point with band energies, 3 runs (12 atoms, 160 k-points): from 14 s (bands at 84 k-points) to 38 s (bands at 320 k-points) on 16 vCPUs (AMD EPYC), summing to 81 s.", "BoltzTraP2, band interpolation and Boltzmann transport, 2 runs (12 atoms, 6 bands): 4 s (84 irreducible k-points) and 6 s (205 irreducible k-points) on 4 vCPUs (Intel Xeon).", "Together these used 22 vCPU-minutes."]}}